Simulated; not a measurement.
{"formula": "RbCu4S3", "space_group": "P4/mmm", "property": "Bader charges", "method": {"name": "r²SCAN, with Bader's analysis of the density", "program": "our DFT code", "known_error": "In our tests on over 100 crystals, our DFT code's and VASP's mean charges of an element differed by 0.01 e in the median, and by about 0.3 e at most, in perchlorates, where our DFT code's match a calculation with all the electrons."}, "notes": ["Sites are numbered by element in the order of the structure's list, and are given only where an element's atoms differ by 0.05 e or more.", "A Bader charge is not an oxidation state: in a salt it's usually smaller, and in an alloy it also counts how the atoms share the space.", "Our own script averages the atoms' charges, and gives any maximum of the density on a bond between two like atoms of a non-metal or metalloid to those atoms.", "Electrons between the atoms, as in an electride, count as an atom's unless the density has a maximum there."], "structure": {"cell": {"a": 3.892, "c": 9.483}, "sites": [["Rb", "1a", 0, 0, 0], ["Cu", "4i", 0, 0.5, 0.3454], ["S", "1b", 0, 0, 0.5], ["S", "2h", 0.5, 0.5, 0.2169]], "relaxed_in": "r²SCAN", "starting_structure": "a calculated one from the Materials Project"}, "values": {"mean_charges_e": {"Rb": 0.81, "Cu": 0.52, "S": -0.96}, "charges_of_unlike_sites_e": {"S1": -0.92, "S2": -0.98}, "mean_basin_volumes_Å3": {"Rb": 25.5, "Cu": 12.5, "S": 22.7}}, "ground_state": {"method": "r²SCAN", "program": "our DFT code", "energy_above_hull_meV_per_atom": 10, "magnetic_order": "none"}, "run_times": {"this_property": ["Our DFT code, r²SCAN single point with Bader charges (8 atoms, 600 k-points): 20 s on 4 vCPUs (AMD EPYC)."]}}